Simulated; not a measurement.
{"formula": "Ag2CuF4", "space_group": "Cmmm", "property": "band gap and magnetic moments under pressure", "method": {"name": "r²SCAN, from cells of slightly less and more volume with the shape and atoms relaxed, at 0 K", "program": "dft", "known_error": "In our tests of r²SCAN on nine mostly stiff crystals without moments, the gap's dE/d ln V was on average 1.0 eV from the measured one and its dE/dP 7 meV per GPa, though a soft crystal's error per GPa can be many times that, and those tests say nothing of a magnet's slopes."}, "notes": ["The remaining notes are on the crystal's structure and ground state.", "r²SCAN can choose the wrong magnetic order, or give one to a crystal that really has none."], "caution": "Some of these results are doubtful; see the notes after them.", "values": {"gap_slope_with_pressure_meV_per_GPa": -2.0, "gap_slope_with_log_volume_eV": 0.1, "least_direct_gap_slope_with_log_volume_eV": 0.1, "log_moment_slope_with_log_volume": 0.04, "hydrostatic_bulk_modulus_GPa": 52.0}, "structure": {"cell": {"a": 7.73, "b": 9.195, "c": 3.159}, "sites": [["Ag", "4e", 0.25, 0.25, 0], ["Cu", "2c", 0.5, 0, 0.5], ["F", "4g", 0.3196, 0, 0], ["F", "4j", 0, 0.2955, 0.5]], "relaxed_in": "r²SCAN", "starting_structure": "a calculated one from the Alexandria database"}, "ground_state": {"method": "r²SCAN", "program": "dft", "energy_above_hull_meV_per_atom": 60, "band_gap_eV": 0.97, "magnetic_order": "antiferromagnetic", "kind_of_order_is_decided_in_this_method": false}, "notes_on_the_results": {"notes": ["With 2% less and more volume (steps of 0.02 in ln V), and the shape and atoms relaxed, in the same magnetic order, the pressure changes by +1.09 and −0.99 GPa, which is a bulk modulus of 52.0 GPa. Each 1% of volume changes a by 0.38%, b by 0.11% and c by 0.51%.", "The r²SCAN gap changes by −2 meV when squeezed and by +2 meV when stretched, so dE/d ln V is 0.10 eV and dE/dP is −2.0 meV per GPa.", "The gap stays direct, so the least direct gap has nearly the same slope.", "The integral of the spin density's size, which is 0.15 μB per atom, changes by −0.08% when squeezed and by +0.07% when stretched, so d ln m/d ln V is 0.04.", "A small strain leads to a lower energy, so the structure may be unstable, and these results are for it with its symmetry kept.", "A slope of under 1 eV in the volume is within the method's error, so even its sign is unsure.", "The remaining notes are on the crystal's structure and ground state.", "The crystal lies 60 meV per atom above another structure of this formula, one from our own calculations in space group P2_1/c.", "The magnetic order is undecided, since the lowest states are too close to rank with confidence.", "The gap depends on the order: in r²SCAN and on the same k-points, another state, with a net moment of 1.0 μB per formula unit, has a gap that is 0.11 eV narrower.", "Without a U, the gap in r²SCAN of a compound with moments on an open d shell can be several times too narrow."]}, "run_times": {"this_property": ["r²SCAN relaxation in a fixed cell, 6 runs (14 atoms, 162 k-points, spin-polarised): from 13 s (1 step) to 30 s (4 steps) on 16 vCPUs (AMD EPYC), summing to 2.2 min.", "r²SCAN single point with band energies, 3 runs (14 atoms, 162 k-points, bands at 45 k-points, spin-polarised): 13 to 17 s each on 16 vCPUs (AMD EPYC), summing to 44 s.", "Together these used 48 vCPU-minutes."]}}